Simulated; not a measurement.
{"material": "amorphous Nb₀.₈Tb₀.₂O₂.₃ on GaN", "family": "amorphous insulators on GaN and silicon carbide", "design": {"channel": "GaN", "host": "Nb", "guest": "Tb", "share": 0.2, "nitrogen": 0}, "what": "one periodic stack of amorphous Nb₀.₈Tb₀.₂O₂.₃ and GaN(0001), with two interfaces", "formula": "Ga120Nb24Tb6H18N120O78", "method": "Quenched from the melt with the learned potential PET-MAD, and partly relaxed in r²SCAN (our DFT code) with the channel's inner planes held. The barriers use this stack's line-up, HSE06 edges for the channel, and dielectric-dependent PBE0 edges for the vibrating glass. The channel is two mirrored halves, whose backs are capped with hydrogen and face each other across a gap.", "check_against_measurements": {"summary": "Barriers for holes were compared with 18 photoemission values from three groups, mostly of simple oxides on GaN. A change of insulator within one group's values was 0.63 eV off, against 1.03 eV for predicting no change, but among the metal oxides alone it was hardly better than predicting no change. Barriers for electrons failed the same check (1.6 eV off, no better than no change), and oxynitrides, the interface's own dipole and the other properties are unchecked.", "properties": {"barrier for holes": {"bar": "missed, with an error in a change of 0.63 eV, where 0.5 was allowed and predicting no change gives 1.03", "least_change_taken_as_resolved": "0.65 eV"}}, "failed": {"barrier for electrons": "an error in a change of 1.63 eV, against a bar of 0.50 and 1.60 for predicting no change"}}, "known_limit": "Against 12 measured cases on GaN and SiC, ten of this method's conduction edges were within about 0.8 eV, as often high as low. MgO's was about 3 eV too low, and that of an oxide of Al and Ti 1.5 eV too high. So a change in the barrier for electrons between insulators was no better than predicting none. Where our DFT code holds a lanthanide's 4f shell in the core, it uses pslibrary's PAW files with an added f projector. That projector was set by agreement with VASP, so a repeat in VASP isn't wholly independent.", "caveats": ["The learned potential treated Tb as Y. DFT has Tb with its 4f shell in the core, so the edges leave out any 4f levels.", "By our own rule, a cell is partly crystallised if its cations' strongest Bragg peak is over half a perfect crystal's. Glassy ones have 0.15 to 0.4 of it, and some lie between.", "The hybrid's gaps of these glasses can miss those of real films by about 2 eV either way. Silica's is 9.9 eV against a measured 8.9 (Afanas'ev and Stesmans, 2000), and MgO's barriers on GaN are 2.3 eV for holes and 0.1 for electrons, against a measured 1.2 and 2.8 (Supardan and colleagues, 2019)."], "quench_ps": 13.8, "partly_crystallised": false, "strongest_bragg_peak_of_the_cations": 0.226, "barriers_ev": {"electrons": 0.799, "holes": 1.218}, "r2scan_gap_at_one_k_point_ev": 2.038, "largest_force_left_ev_angstrom": 0.533, "structure_from_learned_potential": {"lattice_angstrom": [[9.567, 5.524, 0.0], [-9.567, 5.524, 0.0], [0.0, 0.0, 47.79]], "sites_fractional": [["Ga", 0.0013, 0.4987, 0.5869], ["Ga", 0.1673, 0.8346, 0.5883], ["Ga", 0.9991, 0.0002, 0.5862], ["Ga", 0.169, 0.3342, 0.5871], ["Ga", 0.3336, 0.6675, 0.5869], ["Ga", 0.3355, 0.1688, 0.5865], ["Ga", 0.499, 0.5018, 0.588], ["Ga", 0.6637, 0.8304, 0.5875], ["Ga", 0.5037, 0.0021, 0.5867], ["Ga", 0.668, 0.3318, 0.5867], ["Ga", 0.832, 0.6664, 0.5867], ["Ga", 0.8368, 0.1676, 0.587], ["N", 0.1661, 0.6684, 0.5745], ["N", 0.3355, 0.0008, 0.5741], ["N", 0.1675, 0.1677, 0.5733], ["N", 0.3336, 0.5011, 0.5737], ["N", 0.4997, 0.834, 0.5734], ["N", 0.5019, 0.336, 0.5744], ["N", 0.6652, 0.6651, 0.5733], ["N", 0.8312, 0.9977, 0.5742], ["N", 0.6698, 0.1665, 0.5731], ["N", 0.8346, 0.5001, 0.5744], ["N", 0.9997, 0.8322, 0.5739], ["N", 0.0028, 0.3333, 0.5731], ["Ga", 0.1667, 0.6672, 0.5332], ["Ga", 0.3336, 0.9998, 0.533], ["Ga", 0.1668, 0.1672, 0.5327], ["Ga", 0.3335, 0.5001, 0.5329], ["Ga", 0.5002, 0.8334, 0.5328], ["Ga", 0.5003, 0.3341, 0.5331], ["Ga", 0.6662, 0.6664, 0.5328], ["Ga", 0.8327, 0.9995, 0.533], ["Ga", 0.6672, 0.1663, 0.5326], ["Ga", 0.8336, 0.5001, 0.533], ["Ga", 0.0001, 0.833, 0.533], ["Ga", 0.0005, 0.3332, 0.5327], ["N", 0.0, 0.5, 0.5194], ["N", 0.1667, 0.8333, 0.5194], ["N", 0.0, 0.0, 0.5194], ["N", 0.1667, 0.3333, 0.5194], ["N", 0.3333, 0.6667, 0.5194], ["N", 0.3333, 0.1667, 0.5194], ["N", 0.5, 0.5, 0.5194], ["N", 0.6667, 0.8333, 0.5194], ["N", 0.5, 0.0, 0.5194], ["N", 0.6667, 0.3333, 0.5194], ["N", 0.8333, 0.6667, 0.5194], ["N", 0.8333, 0.1667, 0.5194], ["Ga", 0.0, 0.5, 0.4784], ["Ga", 0.1667, 0.8333, 0.4784], ["Ga", 0.0, 0.0, 0.4784], ["Ga", 0.1667, 0.3333, 0.4784], ["Ga", 0.3333, 0.6667, 0.4784], ["Ga", 0.3333, 0.1667, 0.4784], ["Ga", 0.5, 0.5, 0.4784], ["Ga", 0.6667, 0.8333, 0.4784], ["Ga", 0.5, 0.0, 0.4784], ["Ga", 0.6667, 0.3333, 0.4784], ["Ga", 0.8333, 0.6667, 0.4784], ["Ga", 0.8333, 0.1667, 0.4784], ["N", 0.1667, 0.6667, 0.465], ["N", 0.3333, 1.0, 0.465], ["N", 0.1667, 0.1667, 0.465], ["N", 0.3333, 0.5, 0.465], ["N", 0.5, 0.8333, 0.465], ["N", 0.5, 0.3333, 0.465], ["N", 0.6667, 0.6667, 0.465], ["N", 0.8333, 1.0, 0.465], ["N", 0.6667, 0.1667, 0.465], ["N", 0.8333, 0.5, 0.465], ["N", 0.0, 0.8333, 0.465], ["N", 1.0, 0.3333, 0.465], ["Ga", 0.1667, 0.6667, 0.4241], ["Ga", 0.3333, 1.0, 0.4241], ["Ga", 0.1667, 0.1667, 0.4241], ["Ga", 0.3333, 0.5, 0.4241], ["Ga", 0.5, 0.8333, 0.4241], ["Ga", 0.5, 0.3333, 0.4241], ["Ga", 0.6667, 0.6667, 0.4241], ["Ga", 0.8333, 1.0, 0.4241], ["Ga", 0.6667, 0.1667, 0.4241], ["Ga", 0.8333, 0.5, 0.4241], ["Ga", 0.0, 0.8333, 0.4241], ["Ga", 1.0, 0.3333, 0.4241], ["N", 0.0, 0.5, 0.4107], ["N", 0.1667, 0.8333, 0.4107], ["N", 0.0, 0.0, 0.4107], ["N", 0.1667, 0.3333, 0.4107], ["N", 0.3333, 0.6667, 0.4107], ["N", 0.3333, 0.1667, 0.4107], ["N", 0.5, 0.5, 0.4107], ["N", 0.6667, 0.8333, 0.4107], ["N", 0.5, 0.0, 0.4107], ["N", 0.6667, 0.3333, 0.4107], ["N", 0.8333, 0.6667, 0.4107], ["N", 0.8333, 0.1667, 0.4107], ["Ga", 0.0, 0.5, 0.3697], ["Ga", 0.1667, 0.8333, 0.3697], ["Ga", 0.0, 0.0, 0.3697], ["Ga", 0.1667, 0.3333, 0.3697], ["Ga", 0.3333, 0.6667, 0.3697], ["Ga", 0.3333, 0.1667, 0.3697], ["Ga", 0.5, 0.5, 0.3697], ["Ga", 0.6667, 0.8333, 0.3697], ["Ga", 0.5, 0.0, 0.3697], ["Ga", 0.6667, 0.3333, 0.3697], ["Ga", 0.8333, 0.6667, 0.3697], ["Ga", 0.8333, 0.1667, 0.3697], ["N", 0.1667, 0.6667, 0.3563], ["N", 0.3333, 1.0, 0.3563], ["N", 0.1667, 0.1667, 0.3563], ["N", 0.3333, 0.5, 0.3563], ["N", 0.5, 0.8333, 0.3563], ["N", 0.5, 0.3333, 0.3563], ["N", 0.6667, 0.6667, 0.3563], ["N", 0.8333, 1.0, 0.3563], ["N", 0.6667, 0.1667, 0.3563], ["N", 0.8333, 0.5, 0.3563], ["N", 0.0, 0.8333, 0.3563], ["N", 1.0, 0.3333, 0.3563], ["H", 0.3333, 1.0, 0.335], ["H", 0.1667, 0.1667, 0.335], ["H", 0.3333, 0.5, 0.335], ["H", 0.5, 0.8333, 0.335], ["H", 0.6667, 0.6667, 0.335], ["H", 0.6667, 0.1667, 0.335], ["H", 0.8333, 0.5, 0.335], ["H", 0.0, 0.8333, 0.335], ["H", 1.0, 0.3333, 0.335], ["Ga", 0.9975, 0.4986, 0.0002], ["Ga", 0.1683, 0.8365, 0.0015], ["Ga", 0.0061, 0.0069, 0.0021], ["Ga", 0.1721, 0.3353, 0.9989], ["Ga", 0.3371, 0.6677, 0.001], ["Ga", 0.3381, 0.1674, 0.0016], ["Ga", 0.5054, 0.5034, 0.0003], ["Ga", 0.6737, 0.8386, 0.9988], ["Ga", 0.506, 0.9999, 0.9976], ["Ga", 0.669, 0.338, 0.0006], ["Ga", 0.8376, 0.6737, 0.9976], ["Ga", 0.8319, 0.1728, 0.9962], ["N", 0.1668, 0.6659, 0.0136], ["N", 0.3399, 0.0004, 0.0127], ["N", 0.173, 0.1716, 0.0143], ["N", 0.3369, 0.5013, 0.0133], ["N", 0.5047, 0.8342, 0.0128], ["N", 0.5037, 0.3366, 0.0142], ["N", 0.6708, 0.6711, 0.0124], ["N", 0.8372, 0.009, 0.0125], ["N", 0.6675, 0.1693, 0.0126], ["N", 0.836, 0.5071, 0.0129], ["N", 0.002, 0.8367, 0.0139], ["N", 0.0022, 0.3329, 0.0115], ["Ga", 0.1665, 0.6661, 0.0543], ["Ga", 0.3351, 0.0, 0.0541], ["Ga", 0.1677, 0.1677, 0.0547], ["Ga", 0.3337, 0.4999, 0.0542], ["Ga", 0.501, 0.8338, 0.0538], ["Ga", 0.5009, 0.3341, 0.0546], ["Ga", 0.6677, 0.6677, 0.0537], ["Ga", 0.8334, 0.0018, 0.0537], ["Ga", 0.667, 0.1666, 0.0536], ["Ga", 0.8339, 0.5017, 0.054], ["Ga", 0.9996, 0.833, 0.0545], ["Ga", 0.9999, 0.3323, 0.0534], ["N", 0.0, 0.5, 0.0677], ["N", 0.1667, 0.8333, 0.0677], ["N", 0.0, 0.0, 0.0677], ["N", 0.1667, 0.3333, 0.0677], ["N", 0.3333, 0.6667, 0.0677], ["N", 0.3333, 0.1667, 0.0677], ["N", 0.5, 0.5, 0.0677], ["N", 0.6667, 0.8333, 0.0677], ["N", 0.5, 0.0, 0.0677], ["N", 0.6667, 0.3333, 0.0677], ["N", 0.8333, 0.6667, 0.0677], ["N", 0.8333, 0.1667, 0.0677], ["Ga", 0.0, 0.5, 0.1087], ["Ga", 0.1667, 0.8333, 0.1087], ["Ga", 0.0, 0.0, 0.1087], ["Ga", 0.1667, 0.3333, 0.1087], ["Ga", 0.3333, 0.6667, 0.1087], ["Ga", 0.3333, 0.1667, 0.1087], ["Ga", 0.5, 0.5, 0.1087], ["Ga", 0.6667, 0.8333, 0.1087], ["Ga", 0.5, 0.0, 0.1087], ["Ga", 0.6667, 0.3333, 0.1087], ["Ga", 0.8333, 0.6667, 0.1087], ["Ga", 0.8333, 0.1667, 0.1087], ["N", 0.1667, 0.6667, 0.1221], ["N", 0.3333, 1.0, 0.1221], ["N", 0.1667, 0.1667, 0.1221], ["N", 0.3333, 0.5, 0.1221], ["N", 0.5, 0.8333, 0.1221], ["N", 0.5, 0.3333, 0.1221], ["N", 0.6667, 0.6667, 0.1221], ["N", 0.8333, 1.0, 0.1221], ["N", 0.6667, 0.1667, 0.1221], ["N", 0.8333, 0.5, 0.1221], ["N", 0.0, 0.8333, 0.1221], ["N", 1.0, 0.3333, 0.1221], ["Ga", 0.1667, 0.6667, 0.163], ["Ga", 0.3333, 1.0, 0.163], ["Ga", 0.1667, 0.1667, 0.163], ["Ga", 0.3333, 0.5, 0.163], ["Ga", 0.5, 0.8333, 0.163], ["Ga", 0.5, 0.3333, 0.163], ["Ga", 0.6667, 0.6667, 0.163], ["Ga", 0.8333, 1.0, 0.163], ["Ga", 0.6667, 0.1667, 0.163], ["Ga", 0.8333, 0.5, 0.163], ["Ga", 0.0, 0.8333, 0.163], ["Ga", 1.0, 0.3333, 0.163], ["N", 0.0, 0.5, 0.1764], ["N", 0.1667, 0.8333, 0.1764], ["N", 0.0, 0.0, 0.1764], ["N", 0.1667, 0.3333, 0.1764], ["N", 0.3333, 0.6667, 0.1764], ["N", 0.3333, 0.1667, 0.1764], ["N", 0.5, 0.5, 0.1764], ["N", 0.6667, 0.8333, 0.1764], ["N", 0.5, 0.0, 0.1764], ["N", 0.6667, 0.3333, 0.1764], ["N", 0.8333, 0.6667, 0.1764], ["N", 0.8333, 0.1667, 0.1764], ["Ga", 0.0, 0.5, 0.2174], ["Ga", 0.1667, 0.8333, 0.2174], ["Ga", 0.0, 0.0, 0.2174], ["Ga", 0.1667, 0.3333, 0.2174], ["Ga", 0.3333, 0.6667, 0.2174], ["Ga", 0.3333, 0.1667, 0.2174], ["Ga", 0.5, 0.5, 0.2174], ["Ga", 0.6667, 0.8333, 0.2174], ["Ga", 0.5, 0.0, 0.2174], ["Ga", 0.6667, 0.3333, 0.2174], ["Ga", 0.8333, 0.6667, 0.2174], ["Ga", 0.8333, 0.1667, 0.2174], ["N", 0.1667, 0.6667, 0.2308], ["N", 0.3333, 1.0, 0.2308], ["N", 0.1667, 0.1667, 0.2308], ["N", 0.3333, 0.5, 0.2308], ["N", 0.5, 0.8333, 0.2308], ["N", 0.5, 0.3333, 0.2308], ["N", 0.6667, 0.6667, 0.2308], ["N", 0.8333, 1.0, 0.2308], ["N", 0.6667, 0.1667, 0.2308], ["N", 0.8333, 0.5, 0.2308], ["N", 0.0, 0.8333, 0.2308], ["N", 1.0, 0.3333, 0.2308], ["H", 0.3333, 1.0, 0.2521], ["H", 0.1667, 0.1667, 0.2521], ["H", 0.3333, 0.5, 0.2521], ["H", 0.5, 0.8333, 0.2521], ["H", 0.6667, 0.6667, 0.2521], ["H", 0.6667, 0.1667, 0.2521], ["H", 0.8333, 0.5, 0.2521], ["H", 0.0, 0.8333, 0.2521], ["H", 1.0, 0.3333, 0.2521], ["O", 0.5618, 0.8761, 0.9078], ["Nb", 0.6734, 0.6686, 0.6486], ["O", 0.3395, 0.9353, 0.8905], ["Tb", 0.4447, 0.1654, 0.8762], ["O", 0.1633, 0.4629, 0.6707], ["O", 0.2111, 0.029, 0.8613], ["O", 0.9336, 0.8965, 0.8066], ["Nb", 0.8051, 0.0083, 0.6933], ["O", 0.3189, 0.1611, 0.6252], ["O", 0.1236, 0.4765, 0.7927], ["O", 0.5469, 0.1897, 0.6773], ["O", 0.0004, 0.0401, 0.7309], ["O", 0.1673, 0.8603, 0.6267], ["O", 0.1796, 0.3489, 0.6263], ["Nb", 0.324, 0.4698, 0.655], ["O", 0.9356, 0.188, 0.7714], ["O", 0.7159, 0.8692, 0.9605], ["O", 0.5929, 0.2298, 0.9132], ["Nb", 0.5523, 0.9517, 0.8253], ["O", 0.7666, 0.8231, 0.6747], ["O", 0.2054, 0.3323, 0.9605], ["O", 0.85, 0.7161, 0.9595], ["O", 0.4385, 0.6223, 0.7466], ["Nb", 0.5659, 0.2267, 0.7943], ["O", 0.915, 0.3871, 0.7463], ["O", 0.4678, 0.0298, 0.7999], ["Nb", 0.1527, 0.8663, 0.8796], ["O", 0.8953, 0.7513, 0.8661], ["O", 0.1601, 0.0517, 0.6805], ["O", 0.889, 0.0008, 0.8603], ["O", 0.006, 0.474, 0.6251], ["O", 0.9818, 0.1569, 0.6808], ["O", 0.6972, 0.8984, 0.8196], ["O", 0.1722, 0.6742, 0.9103], ["O", 0.8004, 0.6589, 0.6252], ["O", 0.6165, 0.448, 0.87], ["O", 0.0167, 0.008, 0.6247], ["O", 0.5734, 0.4926, 0.7354], ["Nb", 0.7447, 0.1872, 0.7524], ["O", 0.5589, 0.4043, 0.7897], ["O", 0.4397, 0.5279, 0.8069], ["O", 0.5408, 0.9817, 0.9601], ["O", 0.8464, 0.4767, 0.905], ["Nb", 0.9235, 0.8835, 0.9387], ["O", 0.9476, 0.2844, 0.8556], ["O", 0.7422, 0.2649, 0.7953], ["O", 0.7846, 0.1645, 0.9063], ["O", 0.5888, 0.2199, 0.7509], ["Nb", 0.5283, 0.5627, 0.77], ["Nb", 0.4673, 0.8272, 0.6496], ["O", 0.5044, 0.4844, 0.9615], ["Tb", 0.5063, 0.3221, 0.7066], ["Nb", 0.1596, 0.6626, 0.9481], ["O", 0.6277, 0.5384, 0.6782], ["Nb", 0.1673, 0.0154, 0.6429], ["O", 0.3361, 0.3531, 0.6802], ["O", 0.6638, 0.9969, 0.6686], ["O", 0.3645, 0.8443, 0.6742], ["O", 0.0444, 0.8697, 0.9127], ["Nb", 0.0586, 0.3689, 0.7608], ["O", 0.6944, 0.3612, 0.9623], ["O", 0.6598, 0.2947, 0.6243], ["Nb", 0.8231, 0.8406, 0.8363], ["O", 0.4725, 0.6595, 0.6701], ["O", 0.2284, 0.5156, 0.8629], ["O", 0.417, 0.7916, 0.8401], ["O", 0.4867, 0.5118, 0.6271], ["O", 0.5261, 0.0024, 0.6259], ["O", 0.8612, 0.4886, 0.8422], ["O", 0.1641, 0.8193, 0.963], ["O", 0.5912, 0.0722, 0.8531], ["O", 0.8357, 0.3101, 0.6697], ["Nb", 0.147, 0.1742, 0.7116], ["O", 0.514, 0.2602, 0.8316], ["O", 0.0322, 0.018, 0.9637], ["O", 0.3389, 0.6798, 0.6255], ["O", 0.0993, 0.2583, 0.8974], ["O", 0.637, 0.7998, 0.6255], ["Tb", 0.5887, 0.6714, 0.7109], ["O", 0.3579, 0.2868, 0.9059], ["Nb", 0.9937, 0.3406, 0.6494], ["Tb", 0.8295, 0.9463, 0.7685], ["O", 0.1307, 0.7176, 0.8568], ["O", 0.6871, 0.637, 0.832], ["O", 0.3071, 0.1949, 0.7268], ["O", 0.3551, 0.1831, 0.963], ["O", 0.7319, 0.8843, 0.7245], ["Nb", 0.6591, 0.1782, 0.6519], ["O", 0.3129, 0.6582, 0.9623], ["O", 0.8065, 0.1869, 0.9572], ["O", 0.8514, 0.9779, 0.9166], ["O", 0.7711, 0.1354, 0.7168], ["O", 0.6965, 0.719, 0.7717], ["Nb", 0.2792, 0.4015, 0.8833], ["O", 0.3825, 0.5478, 0.9059], ["O", 0.1587, 0.3387, 0.7314], ["O", 0.9966, 0.5003, 0.9605], ["Nb", 0.7572, 0.3142, 0.9311], ["Tb", 0.0668, 0.5045, 0.8359], ["Nb", 0.8089, 0.5509, 0.8717], ["O", 0.6723, 0.0148, 0.7685], ["Nb", 0.5285, 0.4519, 0.8297], ["O", 0.3621, 0.3649, 0.8517], ["Tb", 0.3629, 0.7367, 0.8852], ["Nb", 0.3579, 0.3299, 0.9449], ["O", 0.8585, 0.1862, 0.6254], ["Nb", 0.6762, 0.9837, 0.9356], ["Nb", 0.9178, 0.1569, 0.8823]]}, "structure_after_r2scan": {"lattice_angstrom": [[9.567, 5.524, 0.0], [-9.567, 5.524, 0.0], [0.0, 0.0, 47.79]], "sites_fractional": [["Ga", 0.9989, 0.5, 0.5857], ["Ga", 0.1656, 0.833, 0.5882], ["Ga", 0.9975, 0.9982, 0.587], ["Ga", 0.166, 0.3327, 0.5866], ["Ga", 0.3322, 0.6652, 0.5872], ["Ga", 0.3328, 0.1661, 0.5877], ["Ga", 0.4965, 0.4994, 0.5877], ["Ga", 0.6617, 0.8277, 0.5877], ["Ga", 0.502, 0.9993, 0.5866], ["Ga", 0.666, 0.329, 0.5874], ["Ga", 0.8299, 0.6646, 0.587], ["Ga", 0.8352, 0.1664, 0.5866], ["N", 0.1661, 0.6678, 0.5742], ["N", 0.3341, 0.9996, 0.5744], ["N", 0.1656, 0.1659, 0.5738], ["N", 0.3317, 0.4992, 0.5735], ["N", 0.4981, 0.8314, 0.5735], ["N", 0.4996, 0.333, 0.5749], ["N", 0.6633, 0.6631, 0.5733], ["N", 0.83, 0.9961, 0.5745], ["N", 0.6679, 0.1645, 0.5731], ["N", 0.8307, 0.4981, 0.5741], ["N", 0.9978, 0.8307, 0.5741], ["N", 0.0007, 0.3337, 0.573], ["Ga", 0.1671, 0.6675, 0.533], ["Ga", 0.3335, 0.9999, 0.5332], ["Ga", 0.1667, 0.1667, 0.5329], ["Ga", 0.3333, 0.5001, 0.5328], ["Ga", 0.5, 0.8332, 0.5328], ["Ga", 0.4999, 0.3335, 0.5334], ["Ga", 0.6661, 0.6662, 0.5328], ["Ga", 0.8326, 0.9992, 0.5331], ["Ga", 0.6668, 0.1663, 0.5326], ["Ga", 0.8326, 0.4998, 0.5329], ["Ga", 0.9998, 0.8329, 0.5331], ["Ga", 0.0003, 0.3333, 0.5325], ["N", 0.0, 0.5, 0.5194], ["N", 0.1667, 0.8333, 0.5194], ["N", 0.0, 0.0, 0.5194], ["N", 0.1667, 0.3333, 0.5194], ["N", 0.3333, 0.6667, 0.5194], ["N", 0.3333, 0.1667, 0.5194], ["N", 0.5, 0.5, 0.5194], ["N", 0.6667, 0.8333, 0.5194], ["N", 0.5, 0.0, 0.5194], ["N", 0.6667, 0.3333, 0.5194], ["N", 0.8333, 0.6667, 0.5194], ["N", 0.8333, 0.1667, 0.5194], ["Ga", 0.0, 0.5, 0.4784], ["Ga", 0.1667, 0.8333, 0.4784], ["Ga", 0.0, 0.0, 0.4784], ["Ga", 0.1667, 0.3333, 0.4784], ["Ga", 0.3333, 0.6667, 0.4784], ["Ga", 0.3333, 0.1667, 0.4784], ["Ga", 0.5, 0.5, 0.4784], ["Ga", 0.6667, 0.8333, 0.4784], ["Ga", 0.5, 0.0, 0.4784], ["Ga", 0.6667, 0.3333, 0.4784], ["Ga", 0.8333, 0.6667, 0.4784], ["Ga", 0.8333, 0.1667, 0.4784], ["N", 0.1667, 0.6667, 0.465], ["N", 0.3333, 1.0, 0.465], ["N", 0.1667, 0.1667, 0.465], ["N", 0.3333, 0.5, 0.465], ["N", 0.5, 0.8333, 0.465], ["N", 0.5, 0.3333, 0.465], ["N", 0.6667, 0.6667, 0.465], ["N", 0.8333, 1.0, 0.465], ["N", 0.6667, 0.1667, 0.465], ["N", 0.8333, 0.5, 0.465], ["N", 0.0, 0.8333, 0.465], ["N", 1.0, 0.3333, 0.465], ["Ga", 0.1667, 0.6667, 0.4241], ["Ga", 0.3333, 1.0, 0.4241], ["Ga", 0.1667, 0.1667, 0.4241], ["Ga", 0.3333, 0.5, 0.4241], ["Ga", 0.5, 0.8333, 0.4241], ["Ga", 0.5, 0.3333, 0.4241], ["Ga", 0.6667, 0.6667, 0.4241], ["Ga", 0.8333, 1.0, 0.4241], ["Ga", 0.6667, 0.1667, 0.4241], ["Ga", 0.8333, 0.5, 0.4241], ["Ga", 0.0, 0.8333, 0.4241], ["Ga", 1.0, 0.3333, 0.4241], ["N", 0.0, 0.5, 0.4107], ["N", 0.1667, 0.8333, 0.4107], ["N", 0.0, 0.0, 0.4107], ["N", 0.1667, 0.3333, 0.4107], ["N", 0.3333, 0.6667, 0.4107], ["N", 0.3333, 0.1667, 0.4107], ["N", 0.5, 0.5, 0.4107], ["N", 0.6667, 0.8333, 0.4107], ["N", 0.5, 0.0, 0.4107], ["N", 0.6667, 0.3333, 0.4107], ["N", 0.8333, 0.6667, 0.4107], ["N", 0.8333, 0.1667, 0.4107], ["Ga", 0.0, 0.5, 0.3697], ["Ga", 0.1667, 0.8333, 0.3697], ["Ga", 0.0, 0.0, 0.3697], ["Ga", 0.1667, 0.3333, 0.3697], ["Ga", 0.3333, 0.6667, 0.3697], ["Ga", 0.3333, 0.1667, 0.3697], ["Ga", 0.5, 0.5, 0.3697], ["Ga", 0.6667, 0.8333, 0.3697], ["Ga", 0.5, 0.0, 0.3697], ["Ga", 0.6667, 0.3333, 0.3697], ["Ga", 0.8333, 0.6667, 0.3697], ["Ga", 0.8333, 0.1667, 0.3697], ["N", 0.1667, 0.6667, 0.3563], ["N", 0.3333, 1.0, 0.3563], ["N", 0.1667, 0.1667, 0.3563], ["N", 0.3333, 0.5, 0.3563], ["N", 0.5, 0.8333, 0.3563], ["N", 0.5, 0.3333, 0.3563], ["N", 0.6667, 0.6667, 0.3563], ["N", 0.8333, 1.0, 0.3563], ["N", 0.6667, 0.1667, 0.3563], ["N", 0.8333, 0.5, 0.3563], ["N", 0.0, 0.8333, 0.3563], ["N", 1.0, 0.3333, 0.3563], ["H", 0.3333, 1.0, 0.335], ["H", 0.1667, 0.1667, 0.335], ["H", 0.3333, 0.5, 0.335], ["H", 0.5, 0.8333, 0.335], ["H", 0.6667, 0.6667, 0.335], ["H", 0.6667, 0.1667, 0.335], ["H", 0.8333, 0.5, 0.335], ["H", 0.0, 0.8333, 0.335], ["H", 1.0, 0.3333, 0.335], ["Ga", 0.9956, 0.499, 0.0012], ["Ga", 0.1661, 0.8368, 0.0018], ["Ga", 0.0021, 0.0053, 0.0012], ["Ga", 0.166, 0.3342, 0.0005], ["Ga", 0.3333, 0.6666, 0.0008], ["Ga", 0.3349, 0.1698, 0.0004], ["Ga", 0.5012, 0.5026, 1.0], ["Ga", 0.6695, 0.8363, 0.9996], ["Ga", 0.5031, 0.9987, 0.9977], ["Ga", 0.6661, 0.3364, 0.0008], ["Ga", 0.8342, 0.6722, 0.9982], ["Ga", 0.8282, 0.1701, 0.9959], ["N", 0.1652, 0.6669, 0.0141], ["N", 0.3379, 0.0028, 0.0123], ["N", 0.1684, 0.1692, 0.0142], ["N", 0.3335, 0.5009, 0.0137], ["N", 0.5011, 0.8331, 0.013], ["N", 0.5011, 0.3367, 0.0139], ["N", 0.6673, 0.669, 0.0128], ["N", 0.8342, 0.0074, 0.0125], ["N", 0.6649, 0.1677, 0.0127], ["N", 0.8325, 0.5056, 0.0132], ["N", 0.9992, 0.8365, 0.0138], ["N", 0.9964, 0.3314, 0.0123], ["Ga", 0.1665, 0.6664, 0.0545], ["Ga", 0.3351, 0.0009, 0.0537], ["Ga", 0.167, 0.167, 0.0545], ["Ga", 0.3336, 0.5001, 0.0543], ["Ga", 0.5005, 0.8336, 0.0539], ["Ga", 0.5003, 0.334, 0.0543], ["Ga", 0.667, 0.667, 0.0538], ["Ga", 0.8333, 0.0019, 0.0535], ["Ga", 0.6667, 0.1663, 0.0535], ["Ga", 0.8331, 0.5014, 0.0541], ["Ga", 0.9992, 0.8332, 0.0544], ["Ga", 0.9987, 0.3319, 0.0536], ["N", 0.0, 0.5, 0.0677], ["N", 0.1667, 0.8333, 0.0677], ["N", 0.0, 0.0, 0.0677], ["N", 0.1667, 0.3333, 0.0677], ["N", 0.3333, 0.6667, 0.0677], ["N", 0.3333, 0.1667, 0.0677], ["N", 0.5, 0.5, 0.0677], ["N", 0.6667, 0.8333, 0.0677], ["N", 0.5, 0.0, 0.0677], ["N", 0.6667, 0.3333, 0.0677], ["N", 0.8333, 0.6667, 0.0677], ["N", 0.8333, 0.1667, 0.0677], ["Ga", 0.0, 0.5, 0.1087], ["Ga", 0.1667, 0.8333, 0.1087], ["Ga", 0.0, 0.0, 0.1087], ["Ga", 0.1667, 0.3333, 0.1087], ["Ga", 0.3333, 0.6667, 0.1087], ["Ga", 0.3333, 0.1667, 0.1087], ["Ga", 0.5, 0.5, 0.1087], ["Ga", 0.6667, 0.8333, 0.1087], ["Ga", 0.5, 0.0, 0.1087], ["Ga", 0.6667, 0.3333, 0.1087], ["Ga", 0.8333, 0.6667, 0.1087], ["Ga", 0.8333, 0.1667, 0.1087], ["N", 0.1667, 0.6667, 0.1221], ["N", 0.3333, 1.0, 0.1221], ["N", 0.1667, 0.1667, 0.1221], ["N", 0.3333, 0.5, 0.1221], ["N", 0.5, 0.8333, 0.1221], ["N", 0.5, 0.3333, 0.1221], ["N", 0.6667, 0.6667, 0.1221], ["N", 0.8333, 1.0, 0.1221], ["N", 0.6667, 0.1667, 0.1221], ["N", 0.8333, 0.5, 0.1221], ["N", 0.0, 0.8333, 0.1221], ["N", 1.0, 0.3333, 0.1221], ["Ga", 0.1667, 0.6667, 0.163], ["Ga", 0.3333, 1.0, 0.163], ["Ga", 0.1667, 0.1667, 0.163], ["Ga", 0.3333, 0.5, 0.163], ["Ga", 0.5, 0.8333, 0.163], ["Ga", 0.5, 0.3333, 0.163], ["Ga", 0.6667, 0.6667, 0.163], ["Ga", 0.8333, 1.0, 0.163], ["Ga", 0.6667, 0.1667, 0.163], ["Ga", 0.8333, 0.5, 0.163], ["Ga", 0.0, 0.8333, 0.163], ["Ga", 1.0, 0.3333, 0.163], ["N", 0.0, 0.5, 0.1764], ["N", 0.1667, 0.8333, 0.1764], ["N", 0.0, 0.0, 0.1764], ["N", 0.1667, 0.3333, 0.1764], ["N", 0.3333, 0.6667, 0.1764], ["N", 0.3333, 0.1667, 0.1764], ["N", 0.5, 0.5, 0.1764], ["N", 0.6667, 0.8333, 0.1764], ["N", 0.5, 0.0, 0.1764], ["N", 0.6667, 0.3333, 0.1764], ["N", 0.8333, 0.6667, 0.1764], ["N", 0.8333, 0.1667, 0.1764], ["Ga", 0.0, 0.5, 0.2174], ["Ga", 0.1667, 0.8333, 0.2174], ["Ga", 0.0, 0.0, 0.2174], ["Ga", 0.1667, 0.3333, 0.2174], ["Ga", 0.3333, 0.6667, 0.2174], ["Ga", 0.3333, 0.1667, 0.2174], ["Ga", 0.5, 0.5, 0.2174], ["Ga", 0.6667, 0.8333, 0.2174], ["Ga", 0.5, 0.0, 0.2174], ["Ga", 0.6667, 0.3333, 0.2174], ["Ga", 0.8333, 0.6667, 0.2174], ["Ga", 0.8333, 0.1667, 0.2174], ["N", 0.1667, 0.6667, 0.2308], ["N", 0.3333, 1.0, 0.2308], ["N", 0.1667, 0.1667, 0.2308], ["N", 0.3333, 0.5, 0.2308], ["N", 0.5, 0.8333, 0.2308], ["N", 0.5, 0.3333, 0.2308], ["N", 0.6667, 0.6667, 0.2308], ["N", 0.8333, 1.0, 0.2308], ["N", 0.6667, 0.1667, 0.2308], ["N", 0.8333, 0.5, 0.2308], ["N", 0.0, 0.8333, 0.2308], ["N", 1.0, 0.3333, 0.2308], ["H", 0.3333, 1.0, 0.2521], ["H", 0.1667, 0.1667, 0.2521], ["H", 0.3333, 0.5, 0.2521], ["H", 0.5, 0.8333, 0.2521], ["H", 0.6667, 0.6667, 0.2521], ["H", 0.6667, 0.1667, 0.2521], ["H", 0.8333, 0.5, 0.2521], ["H", 0.0, 0.8333, 0.2521], ["H", 1.0, 0.3333, 0.2521], ["O", 0.5241, 0.8287, 0.9107], ["Nb", 0.6667, 0.6589, 0.6483], ["O", 0.3257, 0.9137, 0.8887], ["Tb", 0.4018, 0.1473, 0.8807], ["O", 0.1555, 0.4602, 0.6705], ["O", 0.175, 0.9952, 0.8634], ["O", 0.9386, 0.8434, 0.8088], ["Nb", 0.78, 0.9793, 0.6968], ["O", 0.3126, 0.1541, 0.6264], ["O", 0.1048, 0.4349, 0.7933], ["O", 0.5532, 0.1709, 0.6771], ["O", 0.025, 0.9881, 0.7434], ["O", 0.1628, 0.8522, 0.6268], ["O", 0.1662, 0.3508, 0.6257], ["Nb", 0.32, 0.4712, 0.6544], ["O", 0.9157, 0.1394, 0.7748], ["O", 0.702, 0.8574, 0.9614], ["O", 0.5599, 0.1957, 0.9154], ["Nb", 0.5676, 0.9045, 0.8224], ["O", 0.7491, 0.8006, 0.6762], ["O", 0.1826, 0.3331, 0.962], ["O", 0.8401, 0.7073, 0.9601], ["O", 0.4364, 0.5831, 0.7487], ["Nb", 0.5517, 0.1829, 0.8002], ["O", 0.8852, 0.3305, 0.7491], ["O", 0.4606, 0.9909, 0.8077], ["Nb", 0.1321, 0.8333, 0.8803], ["O", 0.8918, 0.7149, 0.8692], ["O", 0.1526, 0.0266, 0.6818], ["O", 0.8712, 0.9608, 0.8581], ["O", 0.9958, 0.4912, 0.6247], ["O", 0.9645, 0.1029, 0.6925], ["O", 0.6951, 0.829, 0.8161], ["O", 0.1502, 0.6658, 0.9098], ["O", 0.798, 0.6538, 0.6254], ["O", 0.5793, 0.4038, 0.8742], ["O", 0.0114, 0.0021, 0.6257], ["O", 0.5636, 0.4499, 0.734], ["Nb", 0.7201, 0.136, 0.7584], ["O", 0.532, 0.3529, 0.7929], ["O", 0.4464, 0.5077, 0.8081], ["O", 0.531, 0.9765, 0.9601], ["O", 0.8185, 0.4404, 0.9055], ["Nb", 0.9086, 0.8696, 0.9381], ["O", 0.9191, 0.2569, 0.8527], ["O", 0.7311, 0.2257, 0.8], ["O", 0.7489, 0.126, 0.9059], ["O", 0.5617, 0.1554, 0.7589], ["Nb", 0.5256, 0.5165, 0.7706], ["Nb", 0.4644, 0.8218, 0.6503], ["O", 0.4877, 0.4908, 0.9612], ["Tb", 0.4884, 0.3034, 0.6997], ["Nb", 0.1522, 0.6623, 0.9481], ["O", 0.6167, 0.521, 0.6766], ["Nb", 0.1605, 0.004, 0.6437], ["O", 0.3304, 0.3495, 0.6776], ["O", 0.6561, 0.9821, 0.6679], ["O", 0.3575, 0.8382, 0.6738], ["O", 0.0328, 0.852, 0.9138], ["Nb", 0.0349, 0.3196, 0.7631], ["O", 0.681, 0.3483, 0.9624], ["O", 0.6608, 0.2894, 0.6249], ["Nb", 0.8259, 0.7964, 0.8381], ["O", 0.4656, 0.6519, 0.6714], ["O", 0.204, 0.4821, 0.8631], ["O", 0.4301, 0.7579, 0.8406], ["O", 0.4787, 0.505, 0.6268], ["O", 0.5249, 0.9949, 0.6256], ["O", 0.8335, 0.4492, 0.8444], ["O", 0.1591, 0.8188, 0.9634], ["O", 0.6608, 0.0219, 0.8508], ["O", 0.8422, 0.2949, 0.6705], ["Nb", 0.1312, 0.1183, 0.7186], ["O", 0.4958, 0.2222, 0.8365], ["O", 0.0135, 0.01, 0.9625], ["O", 0.3358, 0.6709, 0.6259], ["O", 0.0446, 0.2064, 0.8927], ["O", 0.6322, 0.7909, 0.6255], ["Tb", 0.586, 0.6418, 0.713], ["O", 0.3136, 0.2527, 0.9067], ["Nb", 0.9965, 0.3584, 0.6465], ["Tb", 0.8268, 0.897, 0.7733], ["O", 0.128, 0.6932, 0.8558], ["O", 0.6798, 0.5881, 0.8382], ["O", 0.3113, 0.1691, 0.7258], ["O", 0.3397, 0.1997, 0.9626], ["O", 0.7361, 0.8557, 0.7275], ["Nb", 0.6661, 0.1674, 0.6509], ["O", 0.3062, 0.6593, 0.9624], ["O", 0.7971, 0.1765, 0.9571], ["O", 0.8163, 0.9381, 0.9146], ["O", 0.7263, 0.0841, 0.721], ["O", 0.6991, 0.6656, 0.7699], ["Nb", 0.2261, 0.3473, 0.8836], ["O", 0.3118, 0.4801, 0.9113], ["O", 0.1407, 0.2855, 0.7357], ["O", 0.9949, 0.5048, 0.9622], ["Nb", 0.7278, 0.2816, 0.9319], ["Tb", 0.0458, 0.4785, 0.8354], ["Nb", 0.7758, 0.5116, 0.8727], ["O", 0.6532, 0.9631, 0.7767], ["Nb", 0.5044, 0.411, 0.8329], ["O", 0.3322, 0.3256, 0.8526], ["Tb", 0.3362, 0.7064, 0.8835], ["Nb", 0.3348, 0.3439, 0.9439], ["O", 0.8587, 0.1899, 0.6249], ["Nb", 0.6511, 0.9545, 0.9347], ["Nb", 0.8552, 0.1101, 0.8758]]}, "definitions": "The barrier for holes is the channel's valence edge less the insulator's, and that for electrons is the insulator's conduction edge less the channel's. By our own rule, the glass's valence edge passes over one filled level for every 20 anions, which in oxides usually puts it 0.2 to 0.7 eV under the highest, and with nitrogen can put it further. Its conduction edge passes over up to as many empty levels that are spread over fewer than ten atoms.", "run_times": ["r²SCAN and HSE06 on the channel's crystal in our DFT code (4 atoms): 11 s on 16 vCPUs (Intel Xeon).", "melt, quench and vibrations of the glass with PET-MAD, 6 runs (99 atoms): 1,845 to 5,361 s each on 4 vCPUs (AMD EPYC).", "r²SCAN relaxation of the glass in our DFT code, 6 runs (99 atoms): 273 to 1,030 s each on 16 vCPUs (AMD EPYC, Intel Xeon).", "levels of the glass in our DFT code, once with HSE06 and twice with dielectric-dependent PBE0, 6 runs (99 atoms): 275 to 1,331 s each on 16 vCPUs (AMD EPYC, Intel Xeon).", "melt and quench of the insulator on the channel with PET-MAD, 10 runs (276 atoms): 1,128 to 3,268 s each on 16 vCPUs (AMD EPYC, Intel Xeon).", "r²SCAN relaxation of the stack in our DFT code, 10 runs (366 atoms): 390 to 1,088 s each on 16 vCPUs (AMD EPYC, Intel Xeon)."]}